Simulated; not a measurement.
{"formula": "CuGa2AsS2", "space_group": "I-4m2", "property": "point defect", "of": {"defect": "Co on Cu's site"}, "method": {"name": "r²SCAN supercell at one k-point, searched from several starting structures in PBEsol, corrected for its size, and set against HSE06's band edges", "program": "VASP 6.6.1, with our DFT code for the band edges and the permittivity, and pydefect 0.10.1 for the correction", "known_error": "Twenty-nine levels of Ti to Cu, nearly all in tetrahedral semiconductors, were 0.2 eV from measured ones on average, but both in gaps of over 3.5 eV were 0.8 too high; formation energies were 0.5 eV off for Schottky and Frenkel pairs, nearly all in halides, and a like calculation of neutral oxygen vacancies was 0.8 eV off."}, "notes": ["Charges from +4 to −4 were calculated, in a supercell of 54 atoms whose images lie 11.5 Å apart. There, at one mean-value k-point, away from Γ, VASP relaxed 50 defect structures with PBEsol, and then, with r²SCAN, the best at each charge that the defect held. A relaxation stops, often at its first step in the second functional, once it is predicted to gain under 4 meV more in the first or 8 meV in the second, and that gain is counted. One that runs out of steps may have up to 50 meV left. The size correction (after Kumagai and Oba) uses a static permittivity of 9.9 to 11.4 by axis, from our DFT code's perturbation theory with r²SCAN. That functional gives this crystal a direct gap of only 0.40 eV, so the permittivity is a rough one, from a coarse k-mesh that avoids the points of high symmetry.", "Only the nearest neighbours are listed, so longer bonds may be left out.", "The remaining notes are on the crystal's structure and ground state.", "r²SCAN puts Cu's and Ag's filled d levels too high, so such a compound's gap is typically 0.6 to 1.1 eV too narrow, and can close."], "caution": "Some of these results are doubtful; see the notes after them.", "structure": {"cell": {"a": 3.841, "c": 16.24}, "sites": [["Cu", "2a", 0, 0, 0], ["Ga", "4e", 0, 0, 0.3393], ["As", "2c", 0, 0.5, 0.25], ["S", "4f", 0, 0.5, 0.5782]], "relaxed_in": "r²SCAN", "starting_structure": "a calculated one, made by putting other elements into a structure from the Materials Project or the Crystallography Open Database and relaxing it with the learned potential PET-OMat"}, "values": {"host_band_gap_eV": 1.16, "stable_charges": [1, 0], "further_charges_may_be_stable": true, "transition_levels": [{"charges": "+1/0", "above_valence_band_eV": 0.85, "below_conduction_band_eV": 0.31}], "formation_energy_with_fermi_level_at_valence_band_top_eV": {"+1": -0.68, "0": 0.17}, "formation_energy_with_fermi_level_in_mid_gap_eV": -0.1, "growth_for_these_energies": {"favours_the_defect": "most", "chemical_potentials_from_elements_at_0_K_eV": {"Co": 0.0, "Cu": -0.23}, "in_equilibrium_with": ["the phases into which the crystal would decompose, in its place", "elemental Co", "solid GaAs from the Materials Project", "solid CuGaS₂ from the Materials Project", "solid CoAs₂ from the Materials Project", "solid GaS from the Materials Project"]}, "unpaired_electrons": {"+1": 3, "0": 2}, "capture_of_a_carrier": {"charge_before": 0, "captures": "hole", "zero_phonon_line_eV": 0.85, "relaxation_energy_eV": 0.2, "mean_phonon_energy_meV": 23, "huang_rhys_factor": 9.0, "classical_barrier_to_nonradiative_capture_eV": 0.51, "emission_peak_if_radiative_eV": 0.65, "emission_width_at_300_K_eV": 0.25}}, "ground_state": {"method": "r²SCAN", "program": "our DFT code", "energy_above_hull_meV_per_atom": 39, "magnetic_order": "none"}, "notes_on_the_results": {"notes": ["Aligned by the mean electrostatic potential, HSE06's valence-band top lies 0.57 eV below r²SCAN's, and its conduction-band bottom 0.19 eV above r²SCAN's, whose gap is 0.40 eV with the supercell's settings. Unless it is said below, a deep level stays put while those edges move, so its depth changes by that edge's shift.", "At a charge of +1, with three unpaired electrons and 84% of the atoms' spin on one Co, it has 4 S at 2.30 Å, where Cu had 4 S at 2.30 Å. At a charge of 0, with two unpaired electrons and 92% of the atoms' spin on one Co, it has 4 S at 2.28 Å, where Cu had 4 S at 2.30 Å.", "These energies put the crystal 39 meV per atom above its competing phases of other formulas, so it is taken as level with them, which narrows the chemical potentials' range or fixes them.", "At a charge of 0 the defect can capture a hole from the valence-band top, which frees 0.85 eV. The atoms then move, by 2.2 amu^½ Å in mass-weighted distance, and give 0.20 eV to phonons, so the emission peaks at 0.65 eV. Of that relaxation, 0.07 eV is the correction for the cell's size, mostly for the ions' polarisation beyond it. The motion and its forces are only those within the cell. By the forces that set off that motion, the phonons' mean energy is 23 meV, and so the Huang–Rhys factor is 9.0. That makes the band 0.16 eV wide at half its height in the cold, and 0.25 eV at 300 K. The two states' parabolas cross 0.51 eV up, which is the classical barrier to capture without light. Any error in HSE06's gap passes into these energies. Stiff modes rule the phonons' mean energy, so the Huang–Rhys factor is a lower bound. This isn't the light of a transition within Co's own d or f shells, which wasn't calculated. In our tests in GaN, this method's emission peaks were 0.15 to 0.9 eV too low.", "Where Co has a partly filled d or f shell, its levels are less sure, since r²SCAN misplaces such a shell. At a charge of +2 a state with two unpaired electrons lay lowest in PBEsol, but had some of its charge in a band. So the one that was kept, with no unpaired electrons, may be an excited state, and that charge more stable than it seems.", "These numbers aren't settled, and are only for information. With the Fermi level at the valence-band top, the formation energy came out at 0.78 eV at a charge of +2.", "With the Fermi level at the valence-band top, the formation energy is 4.36 eV at a charge of −2, 6.68 eV at −3 and 9.71 eV at −4. By these runs those charges are never stable, and in a larger cell the defect may not keep them.", "With the Fermi level less than 0.68 eV above the valence-band top its energy is below zero, so it would form until it had pushed the Fermi level back."]}, "run_times": {"this_property": ["Our DFT code, r²SCAN single point (6 atoms, 72 k-points): 6 s on 4 vCPUs (AMD EPYC).", "Our DFT code, HSE06 single point (6 atoms, 147 k-points): 26 s on 16 vCPUs (AMD EPYC).", "Our DFT code, r²SCAN single point with band energies (6 atoms, 144 k-points, bands at 4 k-points): 7 s on 4 vCPUs (AMD EPYC).", "Our DFT code, r²SCAN DFPT permittivity and Born charges with their ground state (6 atoms, 64 k-points): 2.8 min on 4 vCPUs (AMD EPYC).", "Our DFT code, r²SCAN DFPT Γ-point phonons with their ground state (6 atoms, 64 k-points): 12 min on 4 vCPUs (AMD EPYC).", "pydefect, finite-size charge corrections, 51 runs: 1 to 3 s each on 4 vCPUs (AMD EPYC), summing to 2.0 min.", "Its runs, timed or not, include those on the perfect crystal, and any on an element, but not those behind its hull of competing phases."]}}